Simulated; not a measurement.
{"material": "TiN(001) on Si-ended V₃Si(111) (A15 structure)", "family": "metal films on silicides and a germanide", "design": {"metal": "TiN(001)", "substrate": "V3Si(111):Si"}, "interface": "TiN(001) on Si-ended V₃Si(111) (A15 structure)", "metal_structure": "rock salt", "model": "A clean film on a clean face, at 0 K. It is strained to a common cell with at least six of its atoms to a layer, and never to a smaller one or a multiple of that, even where the two lattices match, so it usually meets the face at many different sites. The work of adhesion is the work to part them, or twice the metal's surface energy if that is less. The contact angle follows from it by the Young–Dupré equation.", "method": "r²SCAN+rVV10 with PAW at 450 eV, in the DFT code. The learned potential PET-MAD searched for the face's reconstruction and the film's placing, and DFT relaxed the lowest that it found, with the ceramic's lower half held and the film's outer layers rigid. There is no dipole correction. Each material's crystal and surface energy, and an insulator's band edges, were calculated once beforehand, and aren't among this design's timed runs.", "check_against_measurements": {"summary": "No measurement of wetting was found for these crystals, so the values are unchecked. On insulating oxides and halides, the same method's changes were 0.73 J/m² off, against 0.84 for predicting none.", "properties": {}}, "warnings": ["This face's ending names its highest atoms, or an ionic crystal's highest cation, which needn't make up its whole outer plane.", "The film is perfectly ordered, and none of its elements is let gather at a face. Its contact angle is only formal."], "work_of_adhesion_J_per_m2": 2.53, "work_to_part_J_per_m2": 2.53, "work_to_part_before_sides_relax_J_per_m2": 3.85, "work_to_part_by_PET_MAD_J_per_m2": 1.89, "given_back_as_sides_relax_J_per_m2": {"film": 0.46, "ceramic": 0.87}, "contact_angle_degrees": 65, "metal_surface_energy_J_per_m2": 1.78, "ceramic_surface_energy_mean_of_both_faces_J_per_m2": 2.97, "first_layer_above_highest_ceramic_atom_angstrom": 1.75, "first_layer_to_nearest_ceramic_atom": {"N–V": {"least_angstrom": 2.01, "mean_angstrom": 2.48, "film_atoms": 13, "film_atoms_near_the_least": 8, "near_means_within_angstrom": 0.35}, "N–Si": {"least_angstrom": 1.84, "mean_angstrom": 2.94, "film_atoms": 13, "film_atoms_near_the_least": 3, "near_means_within_angstrom": 0.35}, "Ti–V": {"least_angstrom": 2.52, "mean_angstrom": 2.72, "film_atoms": 13, "film_atoms_near_the_least": 12, "near_means_within_angstrom": 0.35}, "Ti–Si": {"least_angstrom": 2.48, "mean_angstrom": 2.87, "film_atoms": 13, "film_atoms_near_the_least": 7, "near_means_within_angstrom": 0.35}}, "in_the_top_angstrom_of_a_cell_of_the_bare_face": "1 Si and 3 V", "area_angstrom2": 113.2, "film_principal_strains": [0.0466, -0.0675], "angle_as_laid_between_film_shortest_in_plane_bond_and_face_shortest_repeat_degrees": 5.8, "k_mesh": [4, 2, 1], "crystals": ["V₃Si is indexed in Pm-3n, with a = 4.668 Å, as DFT relaxed it. It started from the Crystallography Open Database's entry 2300555, which PET-MAD relaxed first."], "structure_relaxed_by_PET_MAD": {"cell_angstrom": [[6.602, 0.0, 0.0], [-3.301, 17.153, 0.0], [0.0, 0.0, 28.871]], "elements": ["V", "V", "V", "V", "V", "V", "V", "V", "V", "Si", "Si", "Si", "V", "V", "V", "V", "V", "V", "V", "V", "V", "Si", "Si", "Si", "V", "V", "V", "V", "V", "V", "V", "V", "V", "Si", "Si", "Si", "V", "V", "V", "V", "V", "V", "V", "V", "V", "Si", "Si", "Si", "V", "V", "V", "V", "V", "V", "V", "V", "V", "Si", "Si", "Si", "V", "V", "V", "V", "V", "V", "V", "V", "V", "Si", "Si", "Si", "V", "V", "V", "V", "V", "V", "V", "V", "V", "Si", "Si", "Si", "V", "V", "V", "V", "V", "V", "V", "V", "V", "Si", "Si", "Si", "Ti", "Ti", "Ti", "Ti", "Ti", "Ti", "Ti", "Ti", "Ti", "Ti", "Ti", "Ti", "Ti", "N", "N", "N", "N", "N", "N", "N", "N", "N", "N", "N", "N", "N", "Ti", "Ti", "Ti", "Ti", "Ti", "Ti", "Ti", "Ti", "Ti", "Ti", "Ti", "Ti", "Ti", "N", "N", "N", "N", "N", "N", "N", "N", "N", "N", "N", "N", "N", "Ti", "Ti", "Ti", "Ti", "Ti", "Ti", "Ti", "Ti", "Ti", "Ti", "Ti", "Ti", "Ti", "N", "N", "N", "N", "N", "N", "N", "N", "N", "N", "N", "N", "N", "Ti", "Ti", "Ti", "Ti", "Ti", "Ti", "Ti", "Ti", "Ti", "Ti", "Ti", "Ti", "Ti", "N", "N", "N", "N", "N", "N", "N", "N", "N", "N", "N", "N", "N"], "positions_angstrom": [[-2.715, 14.728, 5.5], [3.887, 3.292, 5.5], [0.586, 9.01, 5.5], [1.809, 13.157, 5.5], [1.809, 1.722, 5.5], [5.11, 7.439, 5.5], [4.211, 12.144, 5.5], [4.211, 0.709, 5.5], [0.91, 6.427, 5.5], [0.001, 11.436, 6.13], [0.001, 0.001, 6.13], [3.302, 5.719, 6.13], [-0.932, 13.856, 6.718], [5.67, 2.421, 6.718], [2.369, 8.139, 6.718], [1.672, 15.136, 6.717], [1.672, 3.701, 6.717], [-1.63, 9.419, 6.717], [-0.738, 16.75, 6.718], [-0.738, 5.315, 6.718], [2.562, 11.033, 6.718], [3.301, 13.342, 7.518], [3.301, 1.906, 7.518], [0.0, 7.624, 7.518], [0.837, 12.899, 8.037], [0.837, 1.464, 8.037], [4.138, 7.182, 8.037], [-1.686, 11.428, 8.036], [1.616, 17.146, 8.036], [1.616, 5.711, 8.036], [-2.452, 15.698, 8.037], [4.15, 4.262, 8.037], [0.849, 9.98, 8.037], [0.0, 15.247, 8.747], [0.0, 3.812, 8.747], [3.301, 9.53, 8.747], [2.456, 11.882, 9.412], [2.456, 0.447, 9.412], [-0.845, 6.164, 9.412], [-1.615, 13.339, 9.413], [4.987, 1.904, 9.413], [1.686, 7.621, 9.413], [2.46, 14.802, 9.413], [2.46, 3.367, 9.413], [-0.841, 9.084, 9.413], [-0.0, 11.435, 10.086], [0.0, 0.0, 10.086], [3.301, 5.718, 10.086], [0.781, 16.694, 10.751], [0.842, 5.214, 10.738], [4.194, 10.955, 10.812], [-1.728, 15.239, 10.736], [4.937, 3.814, 10.761], [1.736, 9.566, 10.817], [0.77, 13.815, 10.773], [0.798, 2.385, 10.76], [4.209, 8.102, 10.764], [3.267, 13.333, 11.434], [3.232, 1.934, 11.443], [0.088, 7.647, 11.399], [2.354, 15.725, 12.066], [2.504, 4.273, 12.102], [-0.62, 9.98, 12.189], [1.757, 11.391, 12.134], [1.536, 0.049, 12.13], [5.012, 5.745, 12.077], [-0.912, 12.827, 12.172], [5.696, 1.503, 12.061], [2.604, 7.195, 12.058], [-0.217, 15.252, 12.771], [-0.037, 3.774, 12.833], [3.548, 9.539, 12.837], [-2.698, 14.743, 13.564], [4.133, 3.316, 13.574], [1.259, 8.806, 13.533], [1.43, 13.489, 13.262], [1.563, 1.964, 13.572], [5.39, 7.598, 13.619], [4.102, 11.932, 13.633], [3.953, 0.412, 13.294], [0.88, 5.996, 13.131], [0.144, 11.537, 14.094], [2.973, 17.231, 14.009], [3.324, 5.788, 13.961], [-1.197, 14.118, 14.991], [5.961, 2.474, 14.956], [3.524, 8.082, 14.995], [1.155, 15.607, 14.921], [1.877, 4.019, 14.911], [-0.281, 9.376, 15.084], [-1.341, 16.716, 14.548], [-1.066, 5.216, 14.881], [2.544, 10.71, 14.939], [2.53, 13.333, 15.245], [3.362, 1.592, 15.231], [1.013, 6.878, 15.24], [4.663, 19.092, 16.925], [1.992, 17.801, 16.984], [5.81, 16.455, 17.043], [3.618, 21.746, 17.036], [0.88, 20.517, 16.944], [2.488, 24.448, 16.987], [-0.19, 23.118, 16.854], [1.487, 27.076, 17.027], [5.308, 25.793, 16.98], [0.681, 29.677, 17.113], [4.296, 28.373, 17.038], [-0.196, 32.411, 16.932], [3.532, 31.022, 17.12], [3.912, 17.145, 17.018], [1.146, 15.842, 16.95], [1.64, 31.646, 17.008], [2.77, 19.771, 16.984], [6.632, 18.495, 17.05], [1.732, 22.459, 16.912], [5.535, 21.142, 16.93], [0.599, 25.097, 16.986], [4.458, 23.789, 17.063], [-0.38, 27.765, 16.964], [3.4, 26.432, 17.049], [-1.214, 30.366, 17.047], [2.499, 29.062, 17.092], [6.605, 18.508, 19.136], [3.838, 17.174, 19.147], [1.068, 15.868, 19.104], [5.56, 21.136, 19.078], [2.775, 19.797, 19.088], [4.515, 23.768, 19.138], [1.726, 22.443, 19.093], [3.479, 26.394, 19.122], [0.676, 25.07, 19.103], [2.519, 29.045, 19.178], [-0.316, 27.722, 19.106], [1.544, 31.691, 19.133], [-1.255, 30.382, 19.152], [4.694, 19.153, 19.091], [1.922, 17.835, 19.097], [5.752, 16.514, 19.124], [3.646, 21.786, 19.118], [0.869, 20.475, 19.085], [2.595, 24.424, 19.112], [-0.176, 23.108, 19.07], [1.583, 27.058, 19.127], [5.39, 25.749, 19.112], [0.626, 29.707, 19.159], [4.411, 28.384, 19.135], [-0.342, 32.351, 19.094], [3.449, 31.035, 19.155], [4.679, 19.152, 21.258], [1.886, 17.833, 21.258], [5.695, 16.514, 21.258], [3.664, 21.791, 21.258], [0.87, 20.472, 21.258], [2.648, 24.43, 21.258], [-0.145, 23.111, 21.258], [1.632, 27.069, 21.258], [5.441, 25.75, 21.258], [0.616, 29.708, 21.258], [4.425, 28.388, 21.258], [-0.399, 32.347, 21.258], [3.41, 31.027, 21.258], [3.79, 17.173, 21.258], [0.997, 15.854, 21.258], [1.505, 31.687, 21.258], [2.775, 19.812, 21.258], [6.584, 18.493, 21.258], [1.759, 22.451, 21.258], [5.568, 21.132, 21.258], [0.743, 25.09, 21.258], [4.552, 23.77, 21.258], [-0.272, 27.729, 21.258], [3.537, 26.409, 21.258], [-1.288, 30.368, 21.258], [2.521, 29.048, 21.258], [6.584, 18.493, 23.371], [3.79, 17.173, 23.371], [0.997, 15.854, 23.371], [5.568, 21.132, 23.371], [2.775, 19.812, 23.371], [4.552, 23.77, 23.371], [1.759, 22.451, 23.371], [3.536, 26.409, 23.371], [0.743, 25.09, 23.371], [2.521, 29.048, 23.371], [-0.272, 27.729, 23.371], [1.505, 31.687, 23.371], [-1.288, 30.368, 23.371], [4.679, 19.152, 23.371], [1.886, 17.833, 23.371], [5.695, 16.514, 23.371], [3.664, 21.791, 23.371], [0.87, 20.472, 23.371], [2.648, 24.43, 23.371], [-0.145, 23.111, 23.371], [1.632, 27.069, 23.371], [5.441, 25.75, 23.371], [0.616, 29.708, 23.371], [4.425, 28.388, 23.371], [-0.399, 32.347, 23.371], [3.41, 31.027, 23.371]]}, "structure_relaxed_by_DFT": {"cell_angstrom": [[6.602, 0.0, 0.0], [-3.301, 17.153, 0.0], [0.0, 0.0, 28.871]], "elements": ["V", "V", "V", "V", "V", "V", "V", "V", "V", "Si", "Si", "Si", "V", "V", "V", "V", "V", "V", "V", "V", "V", "Si", "Si", "Si", "V", "V", "V", "V", "V", "V", "V", "V", "V", "Si", "Si", "Si", "V", "V", "V", "V", "V", "V", "V", "V", "V", "Si", "Si", "Si", "V", "V", "V", "V", "V", "V", "V", "V", "V", "Si", "Si", "Si", "V", "V", "V", "V", "V", "V", "V", "V", "V", "Si", "Si", "Si", "V", "V", "V", "V", "V", "V", "V", "V", "V", "Si", "Si", "Si", "V", "V", "V", "V", "V", "V", "V", "V", "V", "Si", "Si", "Si", "Ti", "Ti", "Ti", "Ti", "Ti", "Ti", "Ti", "Ti", "Ti", "Ti", "Ti", "Ti", "Ti", "N", "N", "N", "N", "N", "N", "N", "N", "N", "N", "N", "N", "N", "Ti", "Ti", "Ti", "Ti", "Ti", "Ti", "Ti", "Ti", "Ti", "Ti", "Ti", "Ti", "Ti", "N", "N", "N", "N", "N", "N", "N", "N", "N", "N", "N", "N", "N", "Ti", "Ti", "Ti", "Ti", "Ti", "Ti", "Ti", "Ti", "Ti", "Ti", "Ti", "Ti", "Ti", "N", "N", "N", "N", "N", "N", "N", "N", "N", "N", "N", "N", "N", "Ti", "Ti", "Ti", "Ti", "Ti", "Ti", "Ti", "Ti", "Ti", "Ti", "Ti", "Ti", "Ti", "N", "N", "N", "N", "N", "N", "N", "N", "N", "N", "N", "N", "N"], "positions_angstrom": [[-2.715, 14.728, 5.5], [3.887, 3.292, 5.5], [0.586, 9.01, 5.5], [1.809, 13.157, 5.5], [1.809, 1.722, 5.5], [5.11, 7.439, 5.5], [4.211, 12.144, 5.5], [4.211, 0.709, 5.5], [0.91, 6.427, 5.5], [0.001, 11.436, 6.13], [0.001, 0.001, 6.13], [3.302, 5.719, 6.13], [-0.932, 13.856, 6.718], [5.67, 2.421, 6.718], [2.369, 8.139, 6.718], [1.672, 15.136, 6.717], [1.672, 3.701, 6.717], [-1.63, 9.419, 6.717], [-0.738, 16.75, 6.718], [-0.738, 5.315, 6.718], [2.562, 11.033, 6.718], [3.301, 13.342, 7.518], [3.301, 1.906, 7.518], [0.0, 7.624, 7.518], [0.837, 12.899, 8.037], [0.837, 1.464, 8.037], [4.138, 7.182, 8.037], [-1.686, 11.428, 8.036], [1.616, 17.146, 8.036], [1.616, 5.711, 8.036], [-2.452, 15.698, 8.037], [4.15, 4.262, 8.037], [0.849, 9.98, 8.037], [0.0, 15.247, 8.747], [0.0, 3.812, 8.747], [3.301, 9.53, 8.747], [2.456, 11.882, 9.412], [2.456, 0.447, 9.412], [-0.845, 6.164, 9.412], [-1.615, 13.339, 9.413], [4.987, 1.904, 9.413], [1.686, 7.621, 9.413], [2.46, 14.802, 9.413], [2.46, 3.367, 9.413], [-0.841, 9.084, 9.413], [0.0, 11.435, 10.086], [0.0, 0.0, 10.086], [3.301, 5.718, 10.086], [0.8, 16.696, 10.757], [0.868, 5.238, 10.747], [4.193, 10.973, 10.797], [-1.744, 15.239, 10.728], [4.925, 3.805, 10.763], [1.678, 9.573, 10.774], [0.768, 13.797, 10.772], [0.817, 2.354, 10.754], [4.215, 8.076, 10.747], [3.269, 13.322, 11.407], [3.241, 1.921, 11.429], [0.081, 7.635, 11.377], [2.326, 15.712, 12.062], [2.515, 4.256, 12.099], [-0.644, 9.951, 12.144], [1.747, 11.384, 12.13], [1.569, 0.036, 12.108], [5.044, 5.713, 12.048], [-0.91, 12.836, 12.187], [5.706, 1.529, 12.068], [2.6, 7.204, 12.052], [-0.212, 15.251, 12.725], [-0.01, 3.775, 12.787], [3.524, 9.542, 12.776], [-2.708, 14.771, 13.491], [4.157, 3.318, 13.553], [1.232, 8.832, 13.484], [1.415, 13.471, 13.258], [1.567, 1.957, 13.548], [5.379, 7.575, 13.581], [4.082, 11.902, 13.592], [3.965, 0.403, 13.308], [0.908, 6.01, 13.137], [0.123, 11.506, 14.068], [2.979, 17.249, 13.977], [3.357, 5.771, 13.925], [-1.226, 14.142, 14.977], [5.984, 2.496, 14.946], [3.521, 8.078, 14.966], [1.16, 15.611, 14.915], [1.877, 4.02, 14.881], [-0.32, 9.372, 15.064], [-1.345, 16.715, 14.542], [-1.041, 5.216, 14.875], [2.561, 10.684, 14.931], [2.608, 13.34, 15.182], [3.35, 1.634, 15.196], [0.954, 6.949, 15.216], [4.657, 19.056, 16.884], [1.981, 17.789, 16.938], [5.802, 16.416, 16.981], [3.615, 21.733, 17.004], [0.894, 20.554, 16.89], [2.487, 24.449, 16.976], [-0.187, 23.124, 16.806], [1.493, 27.086, 17.013], [5.318, 25.804, 16.949], [0.693, 29.678, 17.072], [4.286, 28.331, 16.993], [-0.187, 32.452, 16.911], [3.532, 30.977, 17.06], [3.906, 17.142, 16.981], [1.137, 15.823, 16.915], [1.64, 31.638, 16.975], [2.77, 19.766, 16.956], [6.645, 18.501, 17.011], [1.734, 22.464, 16.898], [5.532, 21.138, 16.887], [0.6, 25.107, 16.96], [4.467, 23.783, 17.031], [-0.379, 27.77, 16.937], [3.388, 26.416, 17.026], [-1.197, 30.374, 16.988], [2.504, 29.054, 17.046], [6.604, 18.5, 19.082], [3.849, 17.18, 19.112], [1.076, 15.871, 19.034], [5.569, 21.135, 18.999], [2.768, 19.78, 19.033], [4.52, 23.764, 19.092], [1.735, 22.45, 19.046], [3.473, 26.384, 19.069], [0.67, 25.061, 19.057], [2.522, 29.038, 19.126], [-0.321, 27.716, 19.045], [1.555, 31.685, 19.074], [-1.245, 30.377, 19.09], [4.695, 19.149, 19.054], [1.925, 17.833, 19.054], [5.754, 16.508, 19.083], [3.645, 21.776, 19.077], [0.873, 20.476, 19.048], [2.596, 24.42, 19.086], [-0.175, 23.106, 19.028], [1.579, 27.049, 19.103], [5.389, 25.747, 19.082], [0.632, 29.706, 19.119], [4.408, 28.38, 19.093], [-0.339, 32.35, 19.063], [3.452, 31.028, 19.112], [4.68, 19.148, 21.216], [1.886, 17.828, 21.216], [5.696, 16.509, 21.216], [3.664, 21.786, 21.216], [0.871, 20.467, 21.216], [2.648, 24.425, 21.216], [-0.145, 23.106, 21.216], [1.633, 27.064, 21.216], [5.442, 25.745, 21.216], [0.617, 29.703, 21.216], [4.426, 28.384, 21.216], [-0.399, 32.342, 21.216], [3.41, 31.022, 21.216], [3.791, 17.168, 21.216], [0.998, 15.849, 21.216], [1.506, 31.682, 21.216], [2.775, 19.807, 21.216], [6.584, 18.488, 21.216], [1.76, 22.446, 21.216], [5.568, 21.127, 21.216], [0.744, 25.085, 21.216], [4.553, 23.766, 21.216], [-0.272, 27.724, 21.216], [3.537, 26.404, 21.216], [-1.288, 30.363, 21.216], [2.521, 29.043, 21.216], [6.584, 18.488, 23.328], [3.791, 17.168, 23.328], [0.998, 15.849, 23.328], [5.568, 21.127, 23.328], [2.775, 19.807, 23.328], [4.553, 23.766, 23.328], [1.76, 22.446, 23.328], [3.537, 26.404, 23.328], [0.744, 25.085, 23.328], [2.521, 29.043, 23.328], [-0.272, 27.724, 23.328], [1.506, 31.682, 23.328], [-1.288, 30.363, 23.328], [4.68, 19.148, 23.328], [1.886, 17.828, 23.328], [5.696, 16.509, 23.328], [3.664, 21.786, 23.328], [0.871, 20.467, 23.328], [2.648, 24.425, 23.328], [-0.145, 23.106, 23.328], [1.633, 27.064, 23.328], [5.442, 25.745, 23.328], [0.617, 29.703, 23.328], [4.426, 28.384, 23.328], [-0.399, 32.342, 23.328], [3.41, 31.022, 23.328]]}, "run_times": ["search of a film's placings with PET-MAD (200 atoms): 174 s on 16 vCPUs (Intel Xeon).", "r²SCAN+rVV10 relaxation of a slab, 5 runs (96 to 200 atoms): 53 to 1,051 s each on 16 vCPUs (AMD EPYC)."]}